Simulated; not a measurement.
{"formula": "TlInSe2", "space_group": "I4/mcm", "property": "relaxed structure and formation energy", "method": {"name": "r²SCAN+rVV10", "program": "our DFT code", "known_error": "On compounds with a large volume per atom in our tests, it missed measured formation enthalpies by 0.06 eV per atom and volumes by 1.7% on average. Its competing phases and elements may have used one too. Put on one zero, their energies agreed within 0.13 meV per atom in nine of ten, but about one magnetic run in fifty ended in another state."}, "notes": ["A learned potential took the relaxation's first steps, and DFT finished it. No distortion of lower symmetry was looked for, except any that an order of spins or orbitals brings, so the crystal may be unstable against one.", "The values with spin–orbit coupling rest on a further run, with no atom moved. All the others leave it out. In our tests on six compounds, our DFT code and VASP differed by 0.01 eV per atom on average in the coupling's effect on the formation energy.", "The hull is built from a list of measured and predicted phases of these elements, in the same method. Most of those were relaxed by a learned potential and then loosely by DFT, which in a few left the potential's cell as it was.", "Without spin–orbit coupling, which lowers free atoms of Tl, Pb, Bi and Po, the cohesive energy is too high.", "The formation energy is relative to hcp Tl, fcc In and trigonal Se.", "Without spin–orbit coupling, a narrow gap in r²SCAN+rVV10 of a compound of Sb, Te, Hg or Tl can be too wide as well as too narrow.", "With spin–orbit coupling a gap in r²SCAN+rVV10 is usually too narrow, so it needn't be nearer the real one than the gap without."], "values": {"formation_energy_eV_per_atom": -0.666, "energy_above_hull_meV_per_atom": 0, "cohesive_energy_eV_per_atom": 3.27, "band_gap_eV": 0.92, "gap_is_direct": true, "least_direct_gap_eV": 0.92, "density_g_per_cm3": 7.11, "volume_Å3_per_atom": 27.85, "magnetic_order": "none", "formation_energy_with_spin_orbit_eV_per_atom": -0.627, "band_gap_with_spin_orbit_eV": 0.7, "least_direct_gap_with_spin_orbit_eV": 0.7, "dimensions_of_bonding": 3, "is_polar": false, "nearest_neighbours_Å": {"In–Se": 2.62, "Tl–Tl": 3.43}, "neighbours": {"Tl": "2 Tl at 3.43 Å and 8 Se at 3.44 Å [TlSe₈ square antiprism]", "In": "4 Se at 2.62 Å [InSe₄ tetrahedron, angles 98 to 115°]", "Se": "2 In at 2.62 Å (82° apart) and 4 Tl at 3.44 Å"}, "shortest_distances_of_other_pairs_Å": {"In–In": 3.43}, "lowest_mixture_of_other_formulas": [{"formula": "Tl2In3Se5", "space_group": "C222", "share_of_atoms": 0.5, "formation_energy_eV_per_atom": -0.643, "structure_is_from": "the Materials Project"}, {"formula": "Tl3In2Se5", "space_group": "Aem2", "share_of_atoms": 0.5, "formation_energy_eV_per_atom": -0.606, "structure_is_from": "the Materials Project"}], "energy_above_that_mixture_meV_per_atom": -41}, "measured": ["Measured at an unlisted temperature: a = 8.064 Å and c = 6.833 Å (Banys et al., Materials Letters 9, 269, 1990; COD 1537727). The relaxed volume is 0.3% larger. In the measured cell, the relaxed fractional coordinates put every atom within 0.01 Å of its measured place.", "The measured band gap is 1.18 eV, at 300 K, taken here to be of the form with space group I4/mcm (quoted by Martynyuk-Lototska et al., Phase Transitions, 2019).", "The measured melting point is 1023 K (quoted by Martynyuk-Lototska et al., Phase Transitions, 2019).", "A measured gap includes the effects of vibrations and of spin–orbit coupling, which usually narrow it, and an optical one is lower again by the exciton's binding. Where the gap is indirect, a value that isn't said to be direct or indirect may be the lowest direct gap.", "Measured: band gap 1.2 eV (indirect).", "Measured: band gap 1.1 eV.", "Measured: density 7.18 g/cm³ (tetragonal, single crystal, 293 K).", "Measured: smallest direct gap 1.36 eV (TlSe type, single crystal, forbidden direct transition, extrapolated to zero pressure, optical absorption).", "Measured: smallest direct gap 1.36 eV (TlSe type, single crystal, forbidden direct transition fit, optical absorption).", "Measured: volume 27.77 Å³/atom (diffraction).", "Measured: volume 27.90 Å³/atom (diffraction)."], "structure": {"cell": {"a": 8.06, "c": 6.858}, "sites": [["Tl", "4a", 0, 0, 0.25], ["In", "4b", 0, 0.5, 0.25], ["Se", "8h", 0.1736, 0.6736, 0]], "relaxed_in": "r²SCAN+rVV10", "before_relaxation": {"source": "a measured one from the Crystallography Open Database", "space_group": "I4/mcm", "cell": {"a": 8.064, "c": 6.833}, "sites": [["Tl", "4a", 0, 0, 0.25], ["In", "4b", 0, 0.5, 0.25], ["Se", "8h", 0.174, 0.674, 0]]}}, "notes_on_the_results": {"notes": ["Through its 8 Se, Tl shares faces with 2 Tl, edges with 4 Tl and 4 In, and corners with 8 Tl and 8 In. Through its 4 Se, In shares edges with 4 Tl and 2 In, and corners with 8 Tl.", "Another structure of this formula, one built by analogy with a form of TlInS₂, in space group R-3m, lies 16 meV per atom above the crystal.", "The relaxed crystal is itself among the listed phases, one from the Materials Project, and the Materials Project or the COD lists a sample in its space group.", "No moments survive from a start with parallel spins.", "The band gap is direct, at the zone-boundary point k = (1, 0, 0). Here k is in the reciprocal axes of the conventional cell."]}, "run_times": {"relaxation_and_ground_state": ["Our DFT code, r²SCAN+rVV10 single point, 2 runs (8 atoms, 45 k-points): 7 s (spin-polarised) and 7 s on 4 vCPUs (AMD EPYC).", "Our DFT code, r²SCAN+rVV10 relaxation (8 atoms, 45 k-points, 6 steps): 11 s on 4 vCPUs (AMD EPYC).", "Our DFT code, r²SCAN+rVV10 relaxation (8 atoms, 192 k-points, 5 steps): 8 s on 16 vCPUs (AMD EPYC).", "Our DFT code, r²SCAN+rVV10 single point with band energies, 2 runs (8 atoms, 5×5×5 k-mesh): 7 s (bands at 3 k-points) and 10 s (bands at 59 k-points) on 4 vCPUs (AMD EPYC).", "Our DFT code, r²SCAN+rVV10+SOC single point with band energies, 2 runs (8 atoms, 45 k-points): 11 s (with a search for the band edges over many further k-points) and 15 s (bands at 9 k-points) on 16 vCPUs (AMD EPYC).", "Together these used 12 vCPU-minutes."]}}